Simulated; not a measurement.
{"material": "Hf₃Rh₅ on diamond(110)", "family": "contacts to diamond", "design": {"semiconductor": "diamond", "face": "(110)", "contact": "Hf3Rh5", "termination": null}, "name": "Hf₃Rh₅ on diamond(110)", "semiconductor": "diamond", "semiconductor_face": "(110)", "contact": "Hf3Rh5", "contact_structure": "relaxed from COD 1523697", "contact_space_group": "Pbam", "spin": "none, so any magnetic order is left out", "terminating_element": null, "segregated_element": null, "method": "Periodic cells of alternating semiconductor and contact, each with two interfaces and its own orientation of the contact, which takes the strain. The learned potential PET-MAD chose each cell's endings and arrangement. Our DFT code then relaxed all but the semiconductor's middle in r²SCAN (PAW, 480 eV). A barrier joins r²SCAN's Fermi level to the bulk's HSE06 band edges through the electrostatic potential in that middle, with spin–orbit coupling in the valence edge. It and the interface energy are means of the cell's two interfaces. The interface energy is against the bulk semiconductor and the strained contact, whose strain energy is the learned potential's, at the chemical potentials given, which are in the middle of any range that is left free, and against the pure element for any added atoms. That with no reservoir has each cell at the potentials that favour it least, of those that the two crystals allow. A relaxation has settled once its forces are under 0.12 eV/Å and the next step promises under 0.03 eV, or once they are under 0.35 eV/Å and two steps have gained under 0.03 eV.", "check_against_measurements": {"summary": "This method failed its comparison with measurements on such contacts. Against published hole barriers of 38 contacts on bare or terminated diamond, it was 0.62 eV off (root mean square), and 0.31 eV too high on average. The difference between two contacts or terminations was 0.66 eV off, which ties with the 0.67 eV of predicting none. Compounds and interface energies are unchecked. That comparison came before terminated faces were made to keep their order, and a rerun of most of those cases was no better. The calculated gap is 5.30 eV, against a measured 5.47 (as quoted by Baumann and Nemanich, Journal of Applied Physics 83, 2072, 1998). So these values are this method's, and aren't known to be a real contact's.", "properties": {}}, "notes": ["with one cell, the barrier is that of the arrangement found, and another search could give a different one", "every interface is clean and at 0 K; the search lets the outer 3 to 4 Å of each crystal mix, which for a reactive metal can take up most or all of the contact, as that may be only 11 Å thick", "the search is short and can miss the lowest arrangement, and the barriers have no image lowering or band bending", "the k-mesh is shifted to leave out the zone's centre, so states at a band's very edge aren't sampled; a negative barrier means that the Fermi level lies in the band, and its size is rough", "VASP supplied the band edges' small steps from the k-mesh to the true extrema, and the spin–orbit shift"], "electron_barrier_eV": 4.3, "hole_barrier_eV": 0.99, "hse06_band_gap_eV": 5.3, "interface_energy_J_per_m2": 4.08, "interface_energy_with_no_reservoir_J_per_m2": 4.23, "values_are": "means over the cells", "cells_without_a_result": 0, "barrier_standard_error_eV": 0.14, "barrier_standard_error_is": "from the 0.14 eV by which such a contact's cells usually scatter", "chemical_potentials_against_the_elements_eV": {"C": 0.0, "Hf": -1.26, "Rh": -0.76}, "cells": [{"contact_face": "(110)", "contact_strains_percent": [2.2, 1.2], "area_angstrom2": 53.8, "formula": "C156Hf20Rh32", "electron_barrier_eV": 4.3, "hole_barrier_eV": 0.99, "interface_energy_J_per_m2": 4.08, "k_mesh": [6, 2, 1], "largest_force_eV_per_angstrom": 0.276, "relaxation_settled": true, "thickest_mixed_layer_angstrom": 0.0, "contact_atoms": 52, "contact_atoms_over_3.6_angstrom_from_the_semiconductors": 36, "structure_from_the_learned_potential": {"lattice_angstrom": [[2.518, 3.561, 0.0], [-10.071, 7.121, 0.0], [1.551, -1.952, 32.642]], "species": ["Rh", "Rh", "Hf", "Hf", "Rh", "Rh", "Hf", "Rh", "Rh", "Hf", "Hf", "Rh", "Rh", "C", "C", "C", "C", "C", "C", "C", "C", "C", "C", "C", "C", "C", "C", "C", "C", "C", "C", "C", "C", "C", "C", "C", "C", "C", "C", "C", "C", "C", "C", "C", "C", "C", "C", "C", "C", "C", "C", "C", "C", "C", "C", "C", "C", "C", "C", "C", "C", "C", "C", "C", "C", "C", "C", "C", "C", "C", "C", "C", "C", "C", "C", "C", "C", "C", "C", "C", "C", "C", "C", "C", "C", "C", "C", "C", "C", "C", "C", "C", "C", "C", "C", "C", "C", "C", "C", "C", "C", "C", "C", "C", "C", "C", "C", "C", "C", "C", "C", "C", "C", "C", "C", "C", "C", "C", "C", "C", "C", "C", "C", "C", "C", "C", "C", "C", "C", "C", "C", "C", "C", "C", "C", "C", "C", "C", "C", "C", "C", "C", "C", "C", "C", "C", "C", "C", "C", "C", "C", "C", "C", "C", "C", "C", "C", "C", "C", "C", "C", "C", "C", "C", "C", "C", "C", "C", "C", "Rh", "Rh", "Hf", "Hf", "Rh", "Rh", "Hf", "Rh", "Rh", "Hf", "Hf", "Rh", "Rh", "Hf", "Rh", "Rh", "Hf", "Rh", "Rh", "Hf", "Rh", "Rh", "Hf", "Rh", "Rh", "Hf", "Hf", "Rh", "Rh", "Hf", "Rh", "Rh", "Hf", "Rh", "Rh", "Hf", "Rh", "Rh", "Hf"], "cartesian_positions_angstrom": [[0.591, 0.838, -11.323], [0.197, 3.872, -11.176], [-2.341, 2.989, -10.886], [-7.33, 6.425, -10.611], [-2.286, 5.61, -10.511], [-5.094, 5.047, -10.405], [-8.081, 9.603, -9.719], [-0.675, 1.827, -9.041], [-6.05, 8.155, -8.855], [-0.622, 4.469, -8.63], [-3.793, 7.008, -8.642], [-3.653, 3.829, -8.47], [-8.629, 7.266, -8.412], [-0.009, 2.614, -6.999], [-8.778, 8.914, -6.967], [-6.296, 5.352, -6.972], [-7.505, 9.754, -6.928], [-1.285, 1.852, -6.937], [-6.288, 8.898, -6.886], [-3.755, 5.353, -6.936], [-7.576, 6.168, -6.882], [-5.05, 6.183, -6.922], [-2.462, 6.23, -6.867], [-2.566, 2.67, -6.852], [-1.263, 5.371, -6.786], [1.259, 4.431, -5.717], [0.014, 0.014, -5.705], [0.01, 3.56, -5.701], [-6.294, 7.968, -5.67], [-8.794, 8.013, -5.673], [-7.554, 7.117, -5.666], [-3.782, 8.014, -5.683], [-5.031, 7.115, -5.673], [-5.027, 3.599, -5.648], [-3.76, 4.473, -5.643], [-2.519, 3.589, -5.634], [-1.252, 4.428, -5.617], [0.003, 2.666, -4.42], [-1.256, 1.779, -4.422], [-6.294, 8.895, -4.406], [-7.552, 9.794, -4.417], [-8.812, 8.906, -4.412], [-6.294, 5.34, -4.404], [-7.554, 6.223, -4.399], [-3.775, 5.355, -4.393], [-5.036, 6.232, -4.402], [-2.513, 6.238, -4.391], [-2.518, 2.666, -4.392], [-1.256, 5.334, -4.381], [-7.553, 7.121, -3.147], [-6.294, 8.011, -3.147], [-2.518, 7.121, -3.147], [-3.777, 4.451, -3.147], [-5.036, 7.121, -3.147], [-3.777, 8.011, -3.147], [-2.518, 3.561, -3.147], [-1.259, 4.451, -3.147], [-7.553, 10.682, -3.147], [-8.812, 8.011, -3.147], [0.0, 3.561, -3.147], [-1.259, 0.89, -3.147], [-6.294, 8.902, -1.888], [-7.553, 6.231, -1.888], [-3.777, 5.341, -1.888], [-2.518, 6.231, -1.888], [-6.294, 5.341, -1.888], [-5.036, 6.231, -1.888], [-1.259, 5.341, -1.888], [-2.518, 2.67, -1.888], [-8.812, 8.902, -1.888], [-7.553, 9.792, -1.888], [-1.259, 1.78, -1.888], [0.0, 2.67, -1.888], [-7.553, 7.121, -0.629], [-6.294, 8.011, -0.629], [-2.518, 7.121, -0.629], [-3.777, 4.451, -0.629], [-5.036, 7.121, -0.629], [-3.777, 8.011, -0.629], [-2.518, 3.561, -0.629], [-1.259, 4.451, -0.629], [-7.553, 10.682, -0.629], [-8.812, 8.011, -0.629], [0.0, 3.561, -0.629], [1.259, 4.451, -0.629], [-6.294, 8.902, 0.629], [-7.553, 6.231, 0.629], [-3.777, 5.341, 0.629], [-2.518, 6.231, 0.629], [-6.294, 5.341, 0.629], [-5.036, 6.231, 0.629], [-1.259, 5.341, 0.629], [-2.518, 2.67, 0.629], [-8.812, 8.902, 0.629], [-7.553, 9.792, 0.629], [-1.259, 1.78, 0.629], [0.0, 2.67, 0.629], [-7.553, 7.121, 1.888], [-6.294, 8.011, 1.888], [-2.518, 7.121, 1.888], [-3.777, 4.451, 1.888], [-5.036, 7.121, 1.888], [-3.777, 8.011, 1.888], [-2.518, 3.561, 1.888], [-1.259, 4.451, 1.888], [-7.553, 10.682, 1.888], [-8.812, 8.011, 1.888], [0.0, 3.561, 1.888], [1.259, 4.451, 1.888], [-6.294, 8.902, 3.147], [-7.553, 6.231, 3.147], [-3.777, 5.341, 3.147], [-2.518, 6.231, 3.147], [-6.294, 5.341, 3.147], [-5.036, 6.231, 3.147], [-1.259, 5.341, 3.147], [-2.518, 2.67, 3.147], [-8.812, 8.902, 3.147], [-7.553, 9.792, 3.147], [-1.259, 1.78, 3.147], [0.0, 2.67, 3.147], [-5.04, 7.124, 4.387], [-5.038, 3.56, 4.397], [-1.256, 4.454, 4.406], [-3.776, 4.448, 4.397], [-3.782, 8.015, 4.399], [-2.513, 3.561, 4.404], [-0.004, -0.003, 4.413], [1.261, 4.456, 4.408], [0.002, 3.563, 4.406], [-6.297, 8.018, 4.414], [-8.815, 8.01, 4.41], [-7.554, 7.122, 4.422], [-5.037, 6.236, 5.63], [-2.52, 6.216, 5.65], [-3.78, 5.326, 5.652], [-1.251, 5.345, 5.664], [-6.293, 5.344, 5.655], [-2.505, 2.671, 5.667], [-1.246, 1.785, 5.672], [0.004, 2.686, 5.678], [-7.561, 9.788, 5.683], [-7.556, 6.226, 5.687], [-6.305, 8.91, 5.692], [-8.819, 8.896, 5.68], [-5.038, 7.127, 6.88], [-2.534, 7.1, 6.901], [-3.778, 7.975, 6.891], [-3.785, 4.41, 6.914], [-2.51, 3.562, 6.943], [-1.263, 4.462, 6.938], [1.262, 4.449, 6.936], [-0.002, 3.609, 6.943], [2.514, 3.57, 6.939], [-6.291, 8.002, 6.961], [-8.806, 7.997, 6.972], [-7.539, 7.132, 6.983], [-5.032, 6.185, 8.051], [-6.245, 5.328, 8.113], [-3.832, 5.331, 8.13], [-1.236, 1.841, 8.146], [-1.248, 5.395, 8.183], [-2.547, 6.214, 8.19], [-0.003, 2.669, 8.152], [1.22, 1.819, 8.192], [-7.519, 6.156, 8.202], [-2.515, 2.66, 8.231], [-7.573, 9.775, 8.224], [-6.274, 8.947, 8.261], [-0.176, 0.741, 9.672], [-5.16, 4.173, 9.736], [-2.487, 4.549, 9.898], [-5.656, 7.099, 9.894], [-0.229, 3.406, 10.142], [-8.126, 6.186, 10.305], [-8.276, 9.078, 10.994], [-3.707, 2.954, 11.666], [-3.993, 5.95, 11.77], [-1.466, 1.577, 11.88], [-6.455, 5.011, 12.148], [-6.472, 7.69, 12.441], [-9.385, 7.162, 12.596], [-2.089, 4.559, 13.164], [0.283, 2.99, 13.302], [-4.84, 3.883, 13.897], [-4.854, 6.559, 14.547], [-7.609, 5.842, 14.527], [-2.51, 2.225, 14.492], [-7.82, 8.674, 14.496], [-0.219, 0.637, 15.159], [-2.831, 5.136, 15.611], [-0.412, 3.427, 15.909], [-5.777, 4.548, 16.404], [-6.19, 7.507, 16.642], [-8.655, 6.582, 16.955], [-3.621, 3.024, 16.953], [-8.602, 9.222, 17.264], [-1.465, 1.501, 17.506], [-4.312, 6.181, 17.999], [-1.894, 4.473, 18.295], [-7.021, 5.414, 18.752], [-6.974, 8.054, 19.411], [-9.702, 7.33, 19.382], [-4.733, 3.826, 19.42], [0.131, 3.047, 19.354], [-2.405, 2.166, 20.007], [-5.005, 6.616, 20.609], [-2.635, 5.05, 20.738]]}, "structure_relaxed_in_r2scan": {"lattice_angstrom": [[2.518, 3.561, 0.0], [-10.071, 7.121, 0.0], [1.763, -1.976, 32.576]], "species": ["Rh", "Rh", "Hf", "Hf", "Rh", "Rh", "Hf", "Rh", "Rh", "Hf", "Hf", "Rh", "Rh", "C", "C", "C", "C", "C", "C", "C", "C", "C", "C", "C", "C", "C", "C", "C", "C", "C", "C", "C", "C", "C", "C", "C", "C", "C", "C", "C", "C", "C", "C", "C", "C", "C", "C", "C", "C", "C", "C", "C", "C", "C", "C", "C", "C", "C", "C", "C", "C", "C", "C", "C", "C", "C", "C", "C", "C", "C", "C", "C", "C", "C", "C", "C", "C", "C", "C", "C", "C", "C", "C", "C", "C", "C", "C", "C", "C", "C", "C", "C", "C", "C", "C", "C", "C", "C", "C", "C", "C", "C", "C", "C", "C", "C", "C", "C", "C", "C", "C", "C", "C", "C", "C", "C", "C", "C", "C", "C", "C", "C", "C", "C", "C", "C", "C", "C", "C", "C", "C", "C", "C", "C", "C", "C", "C", "C", "C", "C", "C", "C", "C", "C", "C", "C", "C", "C", "C", "C", "C", "C", "C", "C", "C", "C", "C", "C", "C", "C", "C", "C", "C", "C", "C", "C", "C", "C", "C", "Rh", "Rh", "Hf", "Hf", "Rh", "Rh", "Hf", "Rh", "Rh", "Hf", "Hf", "Rh", "Rh", "Hf", "Rh", "Rh", "Hf", "Rh", "Rh", "Hf", "Rh", "Rh", "Hf", "Rh", "Rh", "Hf", "Hf", "Rh", "Rh", "Hf", "Rh", "Rh", "Hf", "Rh", "Rh", "Hf", "Rh", "Rh", "Hf"], "cartesian_positions_angstrom": [[0.439, 0.85, -11.311], [0.089, 3.836, -11.177], [-2.425, 2.944, -10.927], [-7.473, 6.419, -10.613], [-2.371, 5.628, -10.539], [-5.2, 5.101, -10.367], [-8.2, 9.602, -9.659], [-0.862, 1.763, -8.985], [-6.101, 8.099, -8.94], [-0.854, 4.401, -8.651], [-3.769, 7.098, -8.523], [-3.604, 3.86, -8.514], [-8.692, 7.25, -8.381], [-0.012, 2.621, -6.959], [-8.794, 8.921, -6.957], [-6.316, 5.336, -6.964], [-7.515, 9.745, -6.904], [-1.275, 1.862, -6.886], [-6.294, 8.885, -6.903], [-3.741, 5.339, -6.933], [-7.586, 6.166, -6.873], [-5.06, 6.157, -6.926], [-2.461, 6.234, -6.868], [-2.529, 2.684, -6.84], [-1.24, 5.394, -6.798], [1.25, 4.431, -5.717], [0.0, 0.01, -5.704], [-0.004, 3.577, -5.694], [-6.293, 7.951, -5.688], [-8.804, 8.006, -5.682], [-7.558, 7.112, -5.672], [-3.795, 8.004, -5.672], [-5.038, 7.089, -5.683], [-5.035, 3.589, -5.652], [-3.766, 4.468, -5.649], [-2.514, 3.6, -5.635], [-1.255, 4.458, -5.624], [0.006, 2.661, -4.426], [-1.255, 1.78, -4.422], [-6.296, 8.891, -4.419], [-7.55, 9.791, -4.417], [-8.807, 8.902, -4.42], [-6.302, 5.335, -4.41], [-7.559, 6.221, -4.405], [-3.779, 5.353, -4.4], [-5.041, 6.224, -4.402], [-2.518, 6.24, -4.394], [-2.511, 2.671, -4.395], [-1.252, 5.348, -4.38], [-7.553, 7.121, -3.147], [-6.294, 8.011, -3.147], [-2.518, 7.121, -3.147], [-3.777, 4.451, -3.147], [-5.036, 7.121, -3.147], [-3.777, 8.011, -3.147], [-2.518, 3.561, -3.147], [-1.259, 4.451, -3.147], [-7.553, 10.682, -3.147], [-8.812, 8.011, -3.147], [0.0, 3.561, -3.147], [-1.259, 0.89, -3.147], [-6.294, 8.902, -1.888], [-7.553, 6.231, -1.888], [-3.777, 5.341, -1.888], [-2.518, 6.231, -1.888], [-6.294, 5.341, -1.888], [-5.036, 6.231, -1.888], [-1.259, 5.341, -1.888], [-2.518, 2.67, -1.888], [-8.812, 8.902, -1.888], [-7.553, 9.792, -1.888], [-1.259, 1.78, -1.888], [0.0, 2.67, -1.888], [-7.553, 7.121, -0.629], [-6.294, 8.011, -0.629], [-2.518, 7.121, -0.629], [-3.777, 4.451, -0.629], [-5.036, 7.121, -0.629], [-3.777, 8.011, -0.629], [-2.518, 3.561, -0.629], [-1.259, 4.451, -0.629], [-7.553, 10.682, -0.629], [-8.812, 8.011, -0.629], [0.0, 3.561, -0.629], [1.259, 4.451, -0.629], [-6.294, 8.902, 0.629], [-7.553, 6.231, 0.629], [-3.777, 5.341, 0.629], [-2.518, 6.231, 0.629], [-6.294, 5.341, 0.629], [-5.036, 6.231, 0.629], [-1.259, 5.341, 0.629], [-2.518, 2.67, 0.629], [-8.812, 8.902, 0.629], [-7.553, 9.792, 0.629], [-1.259, 1.78, 0.629], [0.0, 2.67, 0.629], [-7.553, 7.121, 1.888], [-6.294, 8.011, 1.888], [-2.518, 7.121, 1.888], [-3.777, 4.451, 1.888], [-5.036, 7.121, 1.888], [-3.777, 8.011, 1.888], [-2.518, 3.561, 1.888], [-1.259, 4.451, 1.888], [-7.553, 10.682, 1.888], [-8.812, 8.011, 1.888], [0.0, 3.561, 1.888], [1.259, 4.451, 1.888], [-6.294, 8.902, 3.147], [-7.553, 6.231, 3.147], [-3.777, 5.341, 3.147], [-2.518, 6.231, 3.147], [-6.294, 5.341, 3.147], [-5.036, 6.231, 3.147], [-1.259, 5.341, 3.147], [-2.518, 2.67, 3.147], [-8.812, 8.902, 3.147], [-7.553, 9.792, 3.147], [-1.259, 1.78, 3.147], [0.0, 2.67, 3.147], [-5.038, 7.119, 4.393], [-5.038, 3.561, 4.397], [-1.249, 4.457, 4.41], [-3.775, 4.445, 4.398], [-3.782, 8.009, 4.398], [-2.508, 3.567, 4.4], [-0.004, 0.001, 4.412], [1.264, 4.459, 4.412], [0.007, 3.567, 4.41], [-6.294, 8.013, 4.416], [-8.817, 8.011, 4.415], [-7.555, 7.13, 4.414], [-5.042, 6.223, 5.633], [-2.518, 6.217, 5.649], [-3.78, 5.329, 5.647], [-1.252, 5.352, 5.666], [-6.303, 5.34, 5.65], [-2.506, 2.678, 5.661], [-1.247, 1.797, 5.669], [0.009, 2.684, 5.679], [-7.557, 9.794, 5.684], [-7.557, 6.235, 5.68], [-6.299, 8.914, 5.689], [-8.811, 8.904, 5.68], [-5.042, 7.114, 6.878], [-2.525, 7.1, 6.9], [-3.778, 7.967, 6.886], [-3.777, 4.422, 6.907], [-2.503, 3.562, 6.928], [-1.259, 4.475, 6.94], [1.268, 4.462, 6.933], [0.004, 3.621, 6.947], [2.511, 3.565, 6.947], [-6.292, 7.996, 6.954], [-8.812, 8.001, 6.965], [-7.544, 7.139, 6.978], [-5.054, 6.177, 8.05], [-6.282, 5.323, 8.093], [-3.833, 5.337, 8.122], [-1.228, 1.848, 8.133], [-1.236, 5.412, 8.18], [-2.554, 6.232, 8.187], [-0.0, 2.688, 8.162], [1.221, 1.827, 8.166], [-7.535, 6.146, 8.146], [-2.5, 2.675, 8.224], [-7.57, 9.771, 8.22], [-6.28, 8.95, 8.221], [-0.125, 0.763, 9.642], [-5.214, 4.149, 9.768], [-2.531, 4.476, 9.782], [-5.449, 7.165, 9.904], [-0.199, 3.476, 10.192], [-7.96, 6.242, 10.245], [-8.172, 9.094, 10.915], [-3.625, 2.912, 11.626], [-3.936, 5.942, 11.795], [-1.351, 1.597, 11.87], [-6.4, 5.065, 12.183], [-6.397, 7.733, 12.433], [-9.263, 7.164, 12.566], [-2.022, 4.544, 13.124], [0.388, 3.013, 13.286], [-4.754, 3.881, 13.849], [-4.753, 6.551, 14.518], [-7.537, 5.851, 14.516], [-2.431, 2.216, 14.456], [-7.746, 8.682, 14.478], [-0.146, 0.645, 15.123], [-2.754, 5.145, 15.574], [-0.342, 3.425, 15.868], [-5.696, 4.552, 16.359], [-6.092, 7.493, 16.606], [-8.57, 6.578, 16.915], [-3.535, 3.017, 16.917], [-8.529, 9.224, 17.225], [-1.373, 1.482, 17.472], [-4.208, 6.17, 17.964], [-1.798, 4.45, 18.26], [-6.92, 5.39, 18.708], [-6.874, 8.034, 19.352], [-9.602, 7.305, 19.315], [-4.636, 3.821, 19.379], [0.203, 3.046, 19.314], [-2.312, 2.153, 19.985], [-4.934, 6.587, 20.545], [-2.525, 5.055, 20.711]]}}], "notes_on_the_results": {"notes": ["the search could add or remove atoms at the chemical potentials given, as if from a reservoir, and the interface energy includes what that gained; had the two crystals been their only source, with pure elements left over, the same cells would give 4.23 J/m², or less if those elements reacted in turn"]}, "run_times": ["structure search with the learned potential PET-MAD (208 atoms): 1,156 s on 16 vCPUs (AMD EPYC).", "r²SCAN relaxation in our DFT code (208 atoms): 1,177 s on 16 vCPUs (Intel Xeon).", "r²SCAN single point in our DFT code (208 atoms): 934 s on 16 vCPUs (Intel Xeon)."]}